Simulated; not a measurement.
{"formula": "TaFe9Al2", "space_group": "P4/mmm", "property": "plasma frequency and Fermi velocity", "method": {"name": "r²SCAN", "program": "The DFT code and BoltzTraP2 26.3.1", "known_error": "In our tests on 28 metals, its plasma frequencies missed the measured ones by 13% in the median and were mostly too high, most of all in the magnets Fe and FeSn, at 1.7 and 2.6 times the measured."}, "notes": ["BoltzTraP2 interpolated the bands from 355 irreducible k-points. The sums over the Fermi surface are at 300 K, without spin–orbit coupling. The plasma frequency is Drude's, unscreened. All electrons are taken to have one mean free path λ, which isn't calculated. Correlations that make electrons heavier are left out.", "These are the figures of the magnetic order that is given, and can change much with that order.", "The remaining notes are on the crystal's structure and ground state.", "r²SCAN puts the magnetic metals Cr, Fe and Co too low in energy beside many of their compounds, so one that has been made can seem unstable, most of all where that element is among its competing phases.", "r²SCAN can give a metal moments that are too large, or that the real one lacks, and can choose the wrong order."], "values": {"plasma_frequency_eV": 2.93, "rms_fermi_velocity_1e5_m_per_s": 3.32, "resistivity_times_mean_free_path_1e-16_ohm_m2": 21.6, "lowest_plasma_frequency_eV": 2.38, "highest_plasma_frequency_eV": 3.17, "resistivity_times_mean_free_path_along_best_axis_1e-16_ohm_m2": 18.6, "resistivity_times_mean_free_path_along_worst_axis_1e-16_ohm_m2": 31.9, "spin_polarisation_of_current_percent": 14}, "structure": {"cell": {"a": 3.59, "c": 11.464}, "sites": [["Ta", "1a", 0, 0, 0], ["Fe", "1c", 0.5, 0.5, 0], ["Fe", "2e", 0, 0.5, 0.5], ["Fe", "2h", 0.5, 0.5, 0.3401], ["Fe", "4i", 0, 0.5, 0.1774], ["Al", "2g", 0, 0, 0.3384]], "relaxed_in": "r²SCAN", "starting_structure": "a guess, made by putting other elements into another crystal's structure, and relaxing or resizing it with learned potentials"}, "ground_state": {"method": "r²SCAN", "program": "dft", "energy_above_hull_meV_per_atom": 88, "magnetic_order": "ferrimagnetic"}, "notes_on_the_results": {"notes": ["The plasma frequency is 3.17 eV in the ab plane and 2.38 along c, with a root mean square of 2.93.", "The resistivity times λ is 18.6 × 10⁻¹⁶ Ω m² in the ab plane and 31.9 along c, with a harmonic mean of 21.6.", "The mean plasma frequency is 2.21 eV for the majority spin and 1.92 eV for the minority spin, which add in squares. In these sums the two spins have 0.13 and 0.24 states per eV and atom, with root-mean-square velocities of 4.26 and 2.70 × 10⁵ m/s. With one relaxation time, the current's spin polarisation is 14%, in favour of the majority spin."]}, "run_times": {"this_property": ["r²SCAN single point with band energies, 5 runs (12 atoms, 588 k-points, spin-polarised): from 20 s (bands at 60 k-points) to 52 s (bands at 355 k-points) on 16 vCPUs, summing to 2.7 min.", "BoltzTraP2, band interpolation and Boltzmann transport, 3 runs (12 atoms, 15 bands): from 7 s (60 irreducible k-points) to 8 s (355 irreducible k-points) on 4 vCPUs (Intel Xeon), summing to 22 s.", "Together these used 45 vCPU-minutes."]}}